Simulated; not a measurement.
{"formula": "C10H13N5O4", "space_group": "P2_1", "property": "electric field gradients and quadrupole couplings", "method": {"name": "r²SCAN+rVV10", "program": "dft", "known_error": "In our tests on 74 crystals, 83 quadrupole couplings of various elements lay typically 10% from the measured ones, and within 25% four times in five, though small ones can be far off."}, "notes": ["The gradients are for atoms at rest. Vzz is the tensor's principal value of largest size. A coupling is the size of eQVzz/h, for the isotope's tabulated quadrupole moment Q (Stone, IAEA, INDC(NDS)-0833, 2021). A site's number counts its element's sites in the structure's order.", "Our tests had no ²H, and no ¹⁴N in a molecule. Where water or a CH₃, NH₃ or NH₄ group turns, a measured coupling is an average, and can be far smaller.", "The remaining notes are on the crystal's structure and ground state.", "In a crystal of molecules, the gap in r²SCAN+rVV10 was typically 35 to 45% narrower than by G₀W₀ in our tests."], "caution": "Some of these results are doubtful; see the notes after them.", "values": {"sites": {"C1": {"Vzz_1e21_V_per_m2": 3.58, "asymmetry": 0.41}, "C2": {"Vzz_1e21_V_per_m2": -1.68, "asymmetry": 0.38}, "C3": {"Vzz_1e21_V_per_m2": 2.07, "asymmetry": 0.88}, "C4": {"Vzz_1e21_V_per_m2": 3.19, "asymmetry": 0.89}, "C5": {"Vzz_1e21_V_per_m2": -2.64, "asymmetry": 0.1}, "C6": {"Vzz_1e21_V_per_m2": -4.0, "asymmetry": 0.85}, "C7": {"Vzz_1e21_V_per_m2": 1.04, "asymmetry": 0.24}, "C8": {"Vzz_1e21_V_per_m2": -3.51, "asymmetry": 0.46}, "C9": {"Vzz_1e21_V_per_m2": 3.19, "asymmetry": 0.57}, "C10": {"Vzz_1e21_V_per_m2": 1.21, "asymmetry": 0.64}, "H1": {"Vzz_1e21_V_per_m2": 2.98, "asymmetry": 0.2, "isotope": "2H", "quadrupole_coupling_size_MHz": 0.206, "highest_NQR_line_MHz": 0.164}, "H2": {"Vzz_1e21_V_per_m2": 2.65, "asymmetry": 0.06, "isotope": "2H", "quadrupole_coupling_size_MHz": 0.183, "highest_NQR_line_MHz": 0.14}, "H3": {"Vzz_1e21_V_per_m2": 2.28, "asymmetry": 0.21, "isotope": "2H", "quadrupole_coupling_size_MHz": 0.158, "highest_NQR_line_MHz": 0.127}, "H4": {"Vzz_1e21_V_per_m2": 2.71, "asymmetry": 0.08, "isotope": "2H", "quadrupole_coupling_size_MHz": 0.187, "highest_NQR_line_MHz": 0.144}, "H5": {"Vzz_1e21_V_per_m2": 2.63, "asymmetry": 0.06, "isotope": "2H", "quadrupole_coupling_size_MHz": 0.182, "highest_NQR_line_MHz": 0.139}, "H6": {"Vzz_1e21_V_per_m2": 3.09, "asymmetry": 0.16, "isotope": "2H", "quadrupole_coupling_size_MHz": 0.214, "highest_NQR_line_MHz": 0.169}, "H7": {"Vzz_1e21_V_per_m2": 2.78, "asymmetry": 0.05, "isotope": "2H", "quadrupole_coupling_size_MHz": 0.192, "highest_NQR_line_MHz": 0.147}, "H8": {"Vzz_1e21_V_per_m2": 2.69, "asymmetry": 0.11, "isotope": "2H", "quadrupole_coupling_size_MHz": 0.186, "highest_NQR_line_MHz": 0.144}, "H9": {"Vzz_1e21_V_per_m2": 2.81, "asymmetry": 0.04, "isotope": "2H", "quadrupole_coupling_size_MHz": 0.194, "highest_NQR_line_MHz": 0.147}, "H10": {"Vzz_1e21_V_per_m2": 2.63, "asymmetry": 0.05, "isotope": "2H", "quadrupole_coupling_size_MHz": 0.182, "highest_NQR_line_MHz": 0.139}, "H11": {"Vzz_1e21_V_per_m2": 2.56, "asymmetry": 0.07, "isotope": "2H", "quadrupole_coupling_size_MHz": 0.177, "highest_NQR_line_MHz": 0.136}, "H12": {"Vzz_1e21_V_per_m2": 2.69, "asymmetry": 0.09, "isotope": "2H", "quadrupole_coupling_size_MHz": 0.186, "highest_NQR_line_MHz": 0.144}, "H13": {"Vzz_1e21_V_per_m2": 2.75, "asymmetry": 0.04, "isotope": "2H", "quadrupole_coupling_size_MHz": 0.19, "highest_NQR_line_MHz": 0.144}, "O1": {"Vzz_1e21_V_per_m2": -16.3, "asymmetry": 0.97, "isotope": "17O", "quadrupole_coupling_size_MHz": 10.1, "highest_NQR_line_MHz": 2.67}, "O2": {"Vzz_1e21_V_per_m2": -13.4, "asymmetry": 0.48, "isotope": "17O", "quadrupole_coupling_size_MHz": 8.31, "highest_NQR_line_MHz": 2.39}, "O3": {"Vzz_1e21_V_per_m2": -13.6, "asymmetry": 0.48, "isotope": "17O", "quadrupole_coupling_size_MHz": 8.43, "highest_NQR_line_MHz": 2.43}, "O4": {"Vzz_1e21_V_per_m2": 16.5, "asymmetry": 0.97, "isotope": "17O", "quadrupole_coupling_size_MHz": 10.2, "highest_NQR_line_MHz": 2.72}, "N1": {"Vzz_1e21_V_per_m2": -8.49, "asymmetry": 0.32, "Vzz_axis": "at 67° to its shortest bond (to N)", "isotope": "14N", "quadrupole_coupling_size_MHz": 4.2, "highest_NQR_line_MHz": 3.49}, "N2": {"Vzz_1e21_V_per_m2": -5.45, "asymmetry": 0.68, "Vzz_axis": "at 88° to the line to its nearest atom, an H", "isotope": "14N", "quadrupole_coupling_size_MHz": 2.69, "highest_NQR_line_MHz": 2.48}, "N3": {"Vzz_1e21_V_per_m2": -8.13, "asymmetry": 0.98, "isotope": "14N", "quadrupole_coupling_size_MHz": 4.02, "highest_NQR_line_MHz": 4.0}, "N4": {"Vzz_1e21_V_per_m2": -5.57, "asymmetry": 0.47, "Vzz_axis": "at 88° to its shortest bond (to N)", "isotope": "14N", "quadrupole_coupling_size_MHz": 2.75, "highest_NQR_line_MHz": 2.39}, "N5": {"Vzz_1e21_V_per_m2": -7.94, "asymmetry": 0.1, "Vzz_axis": "at 87° to its shortest bond (to C)", "isotope": "14N", "quadrupole_coupling_size_MHz": 3.92, "highest_NQR_line_MHz": 3.04}}}, "structure": {"cell": {"a": 4.394, "b": 11.339, "c": 11.431, "beta": 90.91}, "sites": [["C", "2a", 0.0354, 0, 0.4183], ["C", "2a", 0.1881, 0.9588, 0.3103], ["C", "2a", 0.3285, 0.7061, 0.9679], ["C", "2a", 0.3273, 0.78, 0.7661], ["C", "2a", 0.3657, 0.8605, 0.2921], ["C", "2a", 0.3407, 0.2965, 0.8873], ["C", "2a", 0.3541, 0.4558, 0.2895], ["C", "2a", 0.3483, 0.3684, 0.0885], ["C", "2a", 0.446, 0.7598, 0.3693], ["C", "2a", 0.4527, 0.3685, 0.2003], ["H", "2a", 0.0089, 0.1723, 0.397], ["H", "2a", 0.0995, 0.9425, 0.4913], ["H", "2a", 0.0728, 0.6405, 0.8313], ["H", "2a", 0.1149, 0.3358, 0.8852], ["H", "2a", 0.2128, 0.4958, 0.5926], ["H", "2a", 0.1859, 0.1825, 0.5743], ["H", "2a", 0.1784, 0.5137, 0.2532], ["H", "2a", 0.1871, 0.4337, 0.0562], ["H", "2a", 0.2651, 0.4107, 0.3661], ["H", "2a", 0.3045, 0.6841, 0.3436], ["H", "2a", 0.3874, 0.7823, 0.4594], ["H", "2a", 0.333, 0.2101, 0.8469], ["H", "2a", 0.4529, 1.0097, 0.6809], ["O", "2a", 0.1273, 0.1169, 0.4467], ["O", "2a", 0.2191, 0.6435, 0.0433], ["O", "2a", 0.2189, 0.7712, 0.6657], ["O", "2a", 0.2403, 0.2336, 0.6411], ["N", "2a", 0.1768, 0.0216, 0.2093], ["N", "2a", 0.2351, 0.7045, 0.8532], ["N", "2a", 0.339, 0.9693, 0.1297], ["N", "2a", 0.4518, 0.871, 0.1793], ["N", "2a", 0.4431, 0.2877, 0.0072]], "relaxed_in": "r²SCAN+rVV10", "starting_structure": "a measured one from the Crystallography Open Database"}, "ground_state": {"method": "r²SCAN+rVV10", "program": "dft", "energy_above_hull_meV_per_atom": 232, "magnetic_order": "none"}, "notes_on_the_results": {"notes": ["By Löwdin's projections, N1's p orbital along the axis of Vzz holds 1.51 electrons, and the two across it 1.12 each on average; N3's p orbital along the axis of Vzz holds 1.46 electrons, and the two across it 1.08 each on average; N5's p orbital along the axis of Vzz holds 1.55 electrons, and the two across it 1.18 each on average. These counts move charge from anions to cations, so they compare only between sites with like neighbours, and to about 0.03 electron. In our tests such counts followed large changes of a gradient, but not always those of about 10%.", "Where the asymmetry is near 1, Vzz's sign and axis say little.", "The remaining notes are on the crystal's structure and ground state.", "Its volume ends 5% smaller than in the measured structure from which it began. The calculation leaves out thermal and zero-point expansion."]}, "run_times": {"this_property": ["r²SCAN+rVV10 single point with electric field gradients (64 atoms, 84 k-points): 72 s on 16 vCPUs (Intel Xeon).", "r²SCAN+rVV10 single point (64 atoms, 84 k-points): 38 s on 16 vCPUs (AMD EPYC).", "Together these used 29 vCPU-minutes."]}}